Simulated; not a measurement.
{"formula": "RaW(PO4)2", "space_group": "C2/m", "property": "refractive index and optical absorption", "method": {"name": "r²SCAN+U by independent particles, moved to HSE06's gap, without excitons, local fields, phonons or spin–orbit coupling", "program": "dft", "known_error": "We have no test on magnets, and in our tests on 54 other crystals with direct gaps over 1.2 eV, it missed the refractive index measured below the gap by 3% on average."}, "notes": ["In a magnet one shift for all transitions is crude, and those within an ion's own shell, which colour many such crystals, are missing. If p, d or f levels of W form a band edge, spin–orbit coupling mixes them, which can brighten a weak or forbidden transition, though not one that parity forbids, and can shrink the spread between polarisations.", "Spin–orbit coupling, which is left out, may change the gap and this spectrum.", "The onsets share the error of HSE06's gap. In our one test on a magnet of a 4d or 5d metal HSE06's gap was about 2 eV wider than the measured one, and in 44 magnetic insulators of 3d metals it missed by 0.7 eV on average.", "The remaining notes are on the crystal's structure and ground state.", "Nearly all the compounds of Ra from which the hull is built are copies of like elements' compounds, so a missing competing phase is likelier than usual.", "The gap in r²SCAN+U may be too narrow, but a U on Mo or W can also open a gap in a crystal that is really a metal.", "The magnetic orders were compared without spin–orbit coupling, which is strong on W, and can change which is lowest.", "r²SCAN+U can choose the wrong magnetic order, or give one to a crystal that really has none."], "caution": "Some of these results are doubtful; see the notes after them.", "structure": {"cell": {"a": 8.278, "b": 5.329, "c": 8.038, "beta": 95.18}, "sites": [["Ra", "2a", 0, 0, 0], ["W", "2c", 0, 0, 0.5], ["P", "4i", 0.3718, 0, 0.7057], ["O", "4i", 0.2362, 0, 0.5611], ["O", "4i", 0.3159, 0, 0.8798], ["O", "8j", 0.0237, 0.2629, 0.3156]], "relaxed_in": "r²SCAN+U (U = 3 eV on W)", "starting_structure": "a guess, made by putting other elements into a structure that a learned potential had relaxed, and scaling its cell"}, "values": {"refractive_index_at_long_wavelengths": 1.79, "electronic_permittivity": 3.21, "refractive_index_at_589_nm": 1.82, "refractive_index_at_589_nm_by_polarisation": {"at 13° from b": 1.8, "at 26° from c": 1.81, "at 29° from a": 1.86}, "birefringence_at_long_wavelengths": 0.058, "birefringence_at_589_nm": 0.066, "abbe_number": null, "onset_of_direct_absorption_at_1_per_μm_eV": 3.58, "onset_above_band_gap_eV": 1.83, "onset_of_direct_absorption_at_10_per_μm_eV": 4.38, "direct_absorption_at_589_nm_per_μm": 0.047, "efficiency_of_an_ideal_solar_cell_0.5_μm_thick_by_direct_absorption_percent": 2.1}, "ground_state": {"method": "r²SCAN+U", "program": "dft", "energy_above_hull_meV_per_atom": 0, "magnetic_order": "antiferromagnetic"}, "notes_on_the_results": {"notes": ["Every transition is moved down by 0.22 eV, which makes the least direct gap 1.76 eV, as in HSE06. That is also its band gap, to within 0.02 eV.", "The transition across r²SCAN+U's least direct gap is forbidden or nearly so: its Kane energy 2|p|²/m is under 0.01 eV. No transition at that point up to 3.0 eV higher has a mean Kane energy of 1 eV.", "Direct absorption that is under 1 per μm, but can still matter in a thick piece, begins at the least direct gap of 1.76 eV.", "Some polarisation reaches 1 per μm at 3.55 eV, and at 4.02 eV all of them do, a spread of 0.47 eV. The first polarisation lies at 12° from b and the last at 20° from c, 88° apart. In between, the strongest absorption falls back to 0.02 per μm, at 3.76 eV.", "Up to 9 eV, the mean ε₂, smoothed by 0.1 eV, has peaks of 1.3 at 4.6 eV and 1.4 at 6.0 eV.", "Light of 589 nm lies above the direct gap, so the index there is the real part of a complex one, which we haven't tested and which can change fast with the wavelength. The mean index rises by 0.0253 from 656 to 486 nm, for an Abbe number of 32.6, which doesn't count, since the crystal absorbs at or near those wavelengths.", "Sunlight (AM1.5G) offers 21.1 mA/cm² above the band gap of 1.75 eV, of which a film 500 nm thick on a mirror, with no reflection at its front, absorbs 1.7. With only the radiative loss of a perfect absorber with that gap, a film's efficiency would be 2.1%.", "HSE06 can hold up moments and open a false gap in a compound of a 4d or 5d metal that is really a metal, as many ruthenates and molybdates are.", "The remaining notes are on the crystal's structure and ground state.", "The lowest calculated mixture of competing phases rests on the fitted energy of W, with which that metal's compounds are usually off by 0.1 eV for each of its atoms, and seldom by over 0.3. Alloys and other metal-rich compounds of W are left out in r²SCAN+U, and one of them might lower the mixture."]}, "run_times": {"this_property": ["HSE06 single point, 2 runs (24 atoms, 16 k-points, spin-polarised): 29 to 30 s each on 16 vCPUs (AMD EPYC).", "PBEsol+U single point, 2 runs (24 atoms, 12 k-points, spin-polarised): 29 to 41 s each on 4 vCPUs (Intel Xeon).", "PBEsol+U search for the lowest filling of the orbitals (24 atoms, 12 k-points, spin-polarised, light settings): 91 s on 4 vCPUs (Intel Xeon).", "r²SCAN+U single point with independent-particle optics, 2 runs (24 atoms, 120 k-points, spin-polarised): 3.4 min (1 k-point for the optics, 55 empty bands) and 37 min (95 empty bands, k·p interpolation between the k-points) on 16 vCPUs (Intel Xeon).", "Together these used 11 vCPU-hours."]}}